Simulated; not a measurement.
{"formula": "CuS6Br2", "space_group": "P-1", "property": "effective masses", "method": {"name": "r²SCAN+rVV10 without spin–orbit coupling or phonons, as the bare bands' conductivity masses, averaged over each edge's carriers at 300 K", "program": "The DFT code and BoltzTraP2 26.3.1"}, "notes": ["A carrier's mass is the harmonic mean over directions.", "The distance to the next band is the least at one k-point, among the states within 0.1 eV of the edge.", "The moments are held in their order, which a real crystal may have lost at 300 K. Another order, even of nearly the same energy, can halve or double a heavy mass.", "The remaining notes are on the crystal's structure and ground state.", "r²SCAN binds monovalent Cu in halides too weakly against divalent Cu and the metal, by 0.3 to 0.5 eV for each Cu atom in our tests against measurement. So it makes the real CuCl, CuBr and CuI unstable, and halides with less Cu too stable.", "Without a U, the gap in r²SCAN+rVV10 of a compound with moments on an open d shell can be several times too narrow.", "r²SCAN+rVV10 can choose the wrong magnetic order, or give one to a crystal that really has none."], "caution": "Some of these results are doubtful; see the notes after them.", "structure": {"cell": {"a": 4.007, "b": 7.354, "c": 7.632, "alpha": 65.2, "beta": 87.94, "gamma": 84.71}, "sites": [["Cu", "1a", 0, 0, 0], ["S", "2i", 0.0812, 0.5147, 0.7431], ["S", "2i", 0.14, 0.2434, 0.4873], ["S", "2i", 0.1319, 0.721, 0.2872], ["Br", "2i", 0.44, 0.8467, 0.8657]], "relaxed_in": "r²SCAN+rVV10", "starting_structure": "a calculated one from the Alexandria database"}, "values": {"electron_mass_mₑ": 11, "electron_masses_by_direction_mₑ": {"at 16° from c": 6.0, "at 32° from the normal to the bc plane": 15, "at 8° from [110]": 21}, "electron_mass_within_layers_mₑ": 12, "electron_density_of_states_mass_mₑ": 9.9, "effective_density_of_conduction_states_at_300_K_per_cm3": 7.8e+20, "distance_to_the_next_conduction_band_of_its_spin_eV": 1.5, "hole_mass_mₑ": 3.6, "hole_masses_by_direction_mₑ": {"along a": 1.6, "at 9° from [011]": 7.2, "at 5° from [01−1]": 17}, "hole_mass_within_layers_mₑ": 2.9, "hole_density_of_states_mass_mₑ": 4.2, "effective_density_of_valence_states_at_300_K_per_cm3": 2.1e+20, "distance_to_the_next_valence_band_of_its_spin_eV": 0.0}, "ground_state": {"method": "r²SCAN+rVV10", "program": "dft", "energy_above_hull_meV_per_atom": 31, "magnetic_order": "antiferromagnetic"}, "notes_on_the_results": {"notes": ["The gap of these bands, 0.56 eV, is well under HSE06's, 1.53, but HSE06 can overstate the gaps of such compounds, so either may be the nearer.", "The magnetic cell is twice as large as the crystal's primitive cell. That folds the bands, so the next band can be the same one, brought from another wavevector."], "on_the_method": {"known_error": "We have no test on magnets or on bands as narrow as its electrons' and holes', whose masses depend strongly on the functional, and whose real carriers often hop as small polarons."}}, "run_times": {"this_property": ["r²SCAN+rVV10 single point with band energies, 6 runs (18 atoms, 100 k-points, spin-polarised): from 11 s (bands at 1 k-point) to 3.1 min (bands at 320 k-points) on 16 vCPUs, summing to 7.9 min.", "BoltzTraP2, band interpolation and Boltzmann transport (18 atoms, 10 bands, 401 irreducible k-points): 13 s on 4 vCPUs (AMD EPYC).", "Together these used 2.1 vCPU-hours."]}}